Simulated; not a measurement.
{"formula": "Ta2Co2InSb", "space_group": "I-42d", "property": "orbital make-up of the electronic states", "method": {"name": "r²SCAN, with Löwdin's projections of the states", "program": "our DFT code", "known_error": "In our tests on 61 crystals, our DFT code and VASP agreed within 0.05 eV on a centre and 1 point on a share nine times in ten, but another choice of orbitals often changes a share by 10 to 60% of itself, and typically moves a centre by 0.1 eV, or by 0.3 for an early metal's d and 0.7 for a metal's p."}, "notes": ["Our DFT code projects the states on free atoms' orbitals, made orthogonal by Löwdin's method, and our own script averages over energy, so counts and shares are approximate.", "A shell's centre is the mean energy of the middle 80% of its filled states, over all its element's atoms, and its marks are the means around their 10% and 90% points. Its count includes its share of the bonds, so a formally empty shell has one too.", "Energies are from the valence-band top, and states are counted down to −12 eV, or −17 for Ta 5d, In 5s, In 5p, Sb 5s and Sb 5p. A shell may have gaps between its marks, so its centre is a mean and needn't be a level. Weight in a distant band can pull a mark far out, and the centre too.", "The shares of the highest filled and the lowest empty state are means over any states that are degenerate with them. Those within 0.3 eV can differ, since a flatter band nearby can outweigh that state.", "The rest of the states lies in shells that aren't named, such as most elements' outer s, or in no orbital, as between the atoms. Most metals' empty p shells aren't projected on, so their neighbours' counts and shares take in part of that weight.", "These states are calculated without spin–orbit coupling, which would split In 5p, Sb 5p and Ta 5d.", "The remaining notes are on the crystal's structure and ground state.", "r²SCAN puts the magnetic metals Cr, Fe and Co too low in energy beside many of their compounds, so one that has been made can seem unstable, most of all where that element is among its competing phases.", "In an intermetallic compound, boride, carbide or silicide of a transition metal, the gap in r²SCAN can be too wide as well as too narrow."], "structure": {"cell": {"a": 5.913, "c": 11.835}, "sites": [["Ta", "8c", 0, 0, 0.2469], ["Co", "8d", 0.2622, 0.25, 0.125], ["In", "4a", 0, 0, 0], ["Sb", "4b", 0, 0, 0.5]], "relaxed_in": "r²SCAN", "starting_structure": "a calculated one from the Open Quantum Materials Database"}, "values": {"filled_shells": {"Ta 5d": {"electrons_per_atom": 4.0, "centre_eV": -2.06, "lower_mark_eV": -5.3, "upper_mark_eV": -0.5}, "Co 3d": {"electrons_per_atom": 8.0, "centre_eV": -1.65, "lower_mark_eV": -3.1, "upper_mark_eV": -0.6}, "In 5s": {"electrons_per_atom": 1.1, "centre_eV": -6.11, "lower_mark_eV": -7.5, "upper_mark_eV": -3.1}, "In 5p": {"electrons_per_atom": 2.6, "centre_eV": -2.3, "lower_mark_eV": -5.5, "upper_mark_eV": -0.4}, "Sb 5s": {"electrons_per_atom": 1.4, "centre_eV": -10.4, "lower_mark_eV": -11.2, "upper_mark_eV": -6.5}, "Sb 5p": {"electrons_per_atom": 3.5, "centre_eV": -3.94, "lower_mark_eV": -5.8, "upper_mark_eV": -1.0}}, "shares_within_0.3_eV_of_the_valence_band_top_percent": {"Co 3d": 43, "Ta 5d": 27, "In 5p": 20, "Sb 5p": 4, "the rest": 5}, "shares_within_0.3_eV_of_the_conduction_band_bottom_percent": {"Co 3d": 50, "Ta 5d": 36, "In 5p": 7, "Sb 5p": 5, "the rest": 2}, "shares_of_the_highest_filled_state_percent": {"In 5p": 46, "Co 3d": 35, "Ta 5d": 8, "Sb 5p": 7, "the rest": 5}, "shares_of_the_lowest_empty_state_percent": {"Co 3d": 56, "Ta 5d": 31, "In 5p": 7, "Sb 5p": 5, "the rest": 1}}, "ground_state": {"method": "r²SCAN", "program": "our DFT code", "energy_above_hull_meV_per_atom": 17, "magnetic_order": "none"}, "run_times": {"this_property": ["Our DFT code, r²SCAN single point with density of states (12 atoms, 6×6×6 k-mesh, 11×11×11 k-mesh for the density of states): 44 s on 16 vCPUs (AMD EPYC)."]}}